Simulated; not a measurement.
{"formula": "KTlReBr6", "space_group": "P-31c", "property": "orbital make-up of the electronic states", "method": {"name": "r²SCAN+rVV10, with Löwdin's projections of the states", "program": "our DFT code", "known_error": "In our tests on 61 crystals, our DFT code and VASP agreed within 0.05 eV on a centre and 1 point on a share nine times in ten, but another choice of orbitals often changes a share by 10 to 60% of itself, and typically moves a centre by 0.1 eV, or by 0.3 for an early metal's d and 0.7 for a metal's p."}, "notes": ["Our DFT code projects the states on free atoms' orbitals, made orthogonal by Löwdin's method, and our own script averages over energy, so counts and shares are approximate.", "A shell's centre is the mean energy of the middle 80% of its filled states, over all its element's atoms, and its marks are the means around their 10% and 90% points. Its count includes its share of the bonds, so a formally empty shell has one too.", "Energies are from the valence-band top, and states are counted down to −12 eV, or −17 for K 3p, Tl 6s, Tl 6p and Br 4p. A shell may have gaps between its marks, so its centre is a mean and needn't be a level. Weight in a distant band can pull a mark far out, and the centre too.", "The shares of the highest filled and the lowest empty state are means over any states that are degenerate with them. Those within 0.3 eV can differ, since a flatter band nearby can outweigh that state.", "The rest of the states lies in shells that aren't named, such as most elements' outer s, or in no orbital, as between the atoms. Most metals' empty p shells aren't projected on, so their neighbours' counts and shares take in part of that weight.", "These states are calculated without spin–orbit coupling, which would split Br 4p, Re 5d and Tl 6p.", "The remaining notes are on the crystal's structure and ground state.", "Without a U, the gap in r²SCAN+rVV10 of a compound with moments on an open d shell can be several times too narrow.", "With spin–orbit coupling a gap in r²SCAN+rVV10 is usually too narrow, so it needn't be nearer the real one than the gap without.", "The magnetic orders were compared without spin–orbit coupling, which is strong on Re, and can change which is lowest.", "r²SCAN+rVV10 can choose the wrong magnetic order, or give one to a crystal that really has none."], "values": {"filled_shells": {"K 3p": {"electrons_per_atom": 6.0, "centre_eV": -12.61, "lower_mark_eV": -12.7, "upper_mark_eV": -12.6}, "Tl 6s": {"electrons_per_atom": 2.0, "centre_eV": -3.88, "lower_mark_eV": -5.3, "upper_mark_eV": -0.8}, "Tl 6p": {"electrons_per_atom": 0.8, "centre_eV": null, "lower_mark_eV": null, "upper_mark_eV": -1.1}, "Re 5d": {"electrons_per_atom": 5.1, "centre_eV": -2.75, "lower_mark_eV": -4.2, "upper_mark_eV": -0.1}, "Br 4p": {"electrons_per_atom": 5.4, "centre_eV": -2.17, "lower_mark_eV": -4.2, "upper_mark_eV": -0.7}}, "shares_within_0.3_eV_of_the_valence_band_top_percent": {"Br 4p": 50, "Re 5d": 45, "Tl 6s": 2, "Tl 6p": 1, "the rest": 2}, "shares_within_0.3_eV_of_the_conduction_band_bottom_percent": {"Re 5d": 75, "Br 4p": 19, "Tl 6p": 3, "the rest": 3}, "shares_of_the_highest_filled_state_percent": {"Br 4p": 52, "Re 5d": 39, "Tl 6s": 6, "Tl 6p": 2, "the rest": 1}, "shares_of_the_lowest_empty_state_percent": {"Re 5d": 74, "Br 4p": 16, "Tl 6p": 6, "the rest": 4}}, "structure": {"cell": {"a": 7.769, "c": 11.914}, "sites": [["K", "2c", "1/3", "2/3", 0.25], ["Tl", "2b", 0, 0, 0], ["Re", "2d", "2/3", "1/3", 0.25], ["Br", "12i", 0.0694, 0.4028, 0.627]], "relaxed_in": "r²SCAN+rVV10", "starting_structure": "a calculated one from the Alexandria database"}, "ground_state": {"method": "r²SCAN+rVV10", "program": "our DFT code", "energy_above_hull_meV_per_atom": 90, "magnetic_order": "antiferromagnetic"}, "notes_on_the_results": {"notes": ["Part of Tl 6p lies far down, among the s bands, which pull its lower mark down to −14.5 eV, and can pull its centre too, which comes out at −4.85 eV, so neither is given as a value.", "The highest energy at which K 3p holds most of the states is −12.57 eV, and the next band begins 2.15 eV above that."]}, "run_times": {"this_property": ["Our DFT code, r²SCAN+rVV10 single point with density of states (18 atoms, 48 k-points, 405-point k-mesh for the density of states, spin-polarised): 2.1 min on 16 vCPUs (Intel Xeon)."]}}